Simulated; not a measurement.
{"material": "amorphous Ta₀.₇Zr₀.₃O₂.₃₅ on GaN", "family": "amorphous insulators on GaN and silicon carbide", "design": {"channel": "GaN", "host": "Ta", "guest": "Zr", "share": 0.3, "nitrogen": 0}, "what": "one periodic stack of amorphous Ta₀.₇Zr₀.₃O₂.₃₅ and GaN(0001), with two interfaces", "formula": "Ga120Ta22Zr9H18N120O82", "method": "Quenched from the melt with the learned potential PET-MAD, and partly relaxed in r²SCAN with the channel's inner planes held. The barriers use this stack's line-up, HSE06 edges for the channel, and dielectric-dependent PBE0 edges for the vibrating glass. The channel is two mirrored halves, whose backs are capped with hydrogen and face each other across a gap.", "check_against_measurements": {"summary": "Barriers for holes were compared with 18 photoemission values from three groups, mostly of simple oxides on GaN. A change of insulator within one group's values was 0.63 eV off, against 1.03 eV for predicting no change, but among the metal oxides alone it was hardly better than predicting no change. Barriers for electrons failed the same check (1.6 eV off, no better than no change), and oxynitrides, the interface's own dipole and the other properties are unchecked.", "properties": {"barrier for holes": {"bar": "missed, with an error in a change of 0.63 eV, where 0.5 was allowed and predicting no change gives 1.03", "least_change_taken_as_resolved": "0.65 eV"}}, "failed": {"barrier for electrons": "an error in a change of 1.63 eV, against a bar of 0.50 and 1.60 for predicting no change"}}, "known_limit": "Against 12 measured cases on GaN and SiC, ten of this method's conduction edges were within about 0.8 eV, as often high as low. MgO's was about 3 eV too low, and that of an oxide of Al and Ti 1.5 eV too high. So a change in the barrier for electrons between insulators was no better than predicting none.", "caveats": ["By our own rule, a cell is partly crystallised if its cations' strongest Bragg peak is over half a perfect crystal's. Glassy ones have 0.15 to 0.4 of it, and some lie between.", "The hybrid's gaps of these glasses can miss those of real films by about 2 eV either way. Silica's is 9.9 eV against a measured 8.9 (Afanas'ev and Stesmans, 2000), and MgO's barriers on GaN are 2.3 eV for holes and 0.1 for electrons, against a measured 1.2 and 2.8 (Supardan and colleagues, 2019)."], "against_photoemission": "This very pair wasn't compared. In the check's Ta₂O₅ on GaN, the insulator's conduction edge over the channel's valence edge is 0.78 eV above one group's measured value, and the barrier for holes is 0.44 eV above one group's measured value. This design may miss by another amount.", "quench_ps": 13.8, "partly_crystallised": false, "strongest_bragg_peak_of_the_cations": 0.334, "barriers_ev": {"electrons": 1.268, "holes": 1.12}, "r2scan_gap_at_one_k_point_ev": 2.432, "largest_force_left_ev_angstrom": 0.069, "structure_from_learned_potential": {"lattice_angstrom": [[9.567, 5.524, 0.0], [-9.567, 5.524, 0.0], [0.0, 0.0, 46.061]], "sites_fractional": [["Ga", 0.9967, 0.4951, 0.6069], ["Ga", 0.1642, 0.8334, 0.6079], ["Ga", 0.9989, 0.9991, 0.6096], ["Ga", 0.169, 0.3343, 0.6083], ["Ga", 0.3341, 0.6663, 0.6089], ["Ga", 0.3346, 0.1666, 0.6095], ["Ga", 0.5018, 0.5005, 0.6091], ["Ga", 0.6648, 0.8339, 0.6083], ["Ga", 0.4964, 1.0, 0.6109], ["Ga", 0.668, 0.3324, 0.6088], ["Ga", 0.8325, 0.6685, 0.6083], ["Ga", 0.8321, 0.1652, 0.6078], ["N", 0.1652, 0.6646, 0.5951], ["N", 0.3303, 0.9992, 0.5952], ["N", 0.166, 0.1647, 0.5957], ["N", 0.3363, 0.5022, 0.595], ["N", 0.4983, 0.8347, 0.5959], ["N", 0.5018, 0.3333, 0.5951], ["N", 0.665, 0.6671, 0.5946], ["N", 0.8331, 1.0, 0.5949], ["N", 0.6641, 0.1647, 0.5952], ["N", 0.833, 0.501, 0.5949], ["N", 0.9988, 0.8335, 0.5947], ["N", 0.0013, 0.3317, 0.5946], ["Ga", 0.1668, 0.6665, 0.5527], ["Ga", 0.3334, 0.0003, 0.553], ["Ga", 0.1667, 0.1658, 0.5531], ["Ga", 0.3342, 0.5007, 0.5527], ["Ga", 0.4998, 0.834, 0.5532], ["Ga", 0.5002, 0.3334, 0.5529], ["Ga", 0.6662, 0.6665, 0.5526], ["Ga", 0.8336, 0.9999, 0.5528], ["Ga", 0.6658, 0.1661, 0.5529], ["Ga", 0.8328, 0.5001, 0.5525], ["Ga", 0.9999, 0.8335, 0.5526], ["Ga", 0.0004, 0.3329, 0.5523], ["N", 0.0, 0.5, 0.5389], ["N", 0.1667, 0.8333, 0.5389], ["N", 0.0, 0.0, 0.5389], ["N", 0.1667, 0.3333, 0.5389], ["N", 0.3333, 0.6667, 0.5389], ["N", 0.3333, 0.1667, 0.5389], ["N", 0.5, 0.5, 0.5389], ["N", 0.6667, 0.8333, 0.5389], ["N", 0.5, 0.0, 0.5389], ["N", 0.6667, 0.3333, 0.5389], ["N", 0.8333, 0.6667, 0.5389], ["N", 0.8333, 0.1667, 0.5389], ["Ga", 0.0, 0.5, 0.4964], ["Ga", 0.1667, 0.8333, 0.4964], ["Ga", 0.0, 0.0, 0.4964], ["Ga", 0.1667, 0.3333, 0.4964], ["Ga", 0.3333, 0.6667, 0.4964], ["Ga", 0.3333, 0.1667, 0.4964], ["Ga", 0.5, 0.5, 0.4964], ["Ga", 0.6667, 0.8333, 0.4964], ["Ga", 0.5, 0.0, 0.4964], ["Ga", 0.6667, 0.3333, 0.4964], ["Ga", 0.8333, 0.6667, 0.4964], ["Ga", 0.8333, 0.1667, 0.4964], ["N", 0.1667, 0.6667, 0.4825], ["N", 0.3333, 1.0, 0.4825], ["N", 0.1667, 0.1667, 0.4825], ["N", 0.3333, 0.5, 0.4825], ["N", 0.5, 0.8333, 0.4825], ["N", 0.5, 0.3333, 0.4825], ["N", 0.6667, 0.6667, 0.4825], ["N", 0.8333, 1.0, 0.4825], ["N", 0.6667, 0.1667, 0.4825], ["N", 0.8333, 0.5, 0.4825], ["N", 0.0, 0.8333, 0.4825], ["N", 1.0, 0.3333, 0.4825], ["Ga", 0.1667, 0.6667, 0.44], ["Ga", 0.3333, 1.0, 0.44], ["Ga", 0.1667, 0.1667, 0.44], ["Ga", 0.3333, 0.5, 0.44], ["Ga", 0.5, 0.8333, 0.44], ["Ga", 0.5, 0.3333, 0.44], ["Ga", 0.6667, 0.6667, 0.44], ["Ga", 0.8333, 1.0, 0.44], ["Ga", 0.6667, 0.1667, 0.44], ["Ga", 0.8333, 0.5, 0.44], ["Ga", 0.0, 0.8333, 0.44], ["Ga", 1.0, 0.3333, 0.44], ["N", 0.0, 0.5, 0.4261], ["N", 0.1667, 0.8333, 0.4261], ["N", 0.0, 0.0, 0.4261], ["N", 0.1667, 0.3333, 0.4261], ["N", 0.3333, 0.6667, 0.4261], ["N", 0.3333, 0.1667, 0.4261], ["N", 0.5, 0.5, 0.4261], ["N", 0.6667, 0.8333, 0.4261], ["N", 0.5, 0.0, 0.4261], ["N", 0.6667, 0.3333, 0.4261], ["N", 0.8333, 0.6667, 0.4261], ["N", 0.8333, 0.1667, 0.4261], ["Ga", 0.0, 0.5, 0.3836], ["Ga", 0.1667, 0.8333, 0.3836], ["Ga", 0.0, 0.0, 0.3836], ["Ga", 0.1667, 0.3333, 0.3836], ["Ga", 0.3333, 0.6667, 0.3836], ["Ga", 0.3333, 0.1667, 0.3836], ["Ga", 0.5, 0.5, 0.3836], ["Ga", 0.6667, 0.8333, 0.3836], ["Ga", 0.5, 0.0, 0.3836], ["Ga", 0.6667, 0.3333, 0.3836], ["Ga", 0.8333, 0.6667, 0.3836], ["Ga", 0.8333, 0.1667, 0.3836], ["N", 0.1667, 0.6667, 0.3697], ["N", 0.3333, 1.0, 0.3697], ["N", 0.1667, 0.1667, 0.3697], ["N", 0.3333, 0.5, 0.3697], ["N", 0.5, 0.8333, 0.3697], ["N", 0.5, 0.3333, 0.3697], ["N", 0.6667, 0.6667, 0.3697], ["N", 0.8333, 1.0, 0.3697], ["N", 0.6667, 0.1667, 0.3697], ["N", 0.8333, 0.5, 0.3697], ["N", 0.0, 0.8333, 0.3697], ["N", 1.0, 0.3333, 0.3697], ["H", 0.3333, 1.0, 0.3476], ["H", 0.1667, 0.1667, 0.3476], ["H", 0.3333, 0.5, 0.3476], ["H", 0.5, 0.8333, 0.3476], ["H", 0.6667, 0.6667, 0.3476], ["H", 0.6667, 0.1667, 0.3476], ["H", 0.8333, 0.5, 0.3476], ["H", 0.0, 0.8333, 0.3476], ["H", 1.0, 0.3333, 0.3476], ["Ga", 0.0051, 0.5032, 0.9997], ["Ga", 0.1752, 0.8369, 0.0], ["Ga", 0.0031, 0.9998, 0.0], ["Ga", 0.1714, 0.3355, 0.9998], ["Ga", 0.3378, 0.6713, 0.9991], ["Ga", 0.3362, 0.168, 0.9997], ["Ga", 0.5031, 0.5008, 0.0004], ["Ga", 0.6709, 0.8355, 0.0013], ["Ga", 0.507, 0.0064, 0.002], ["Ga", 0.6732, 0.3378, 0.0009], ["Ga", 0.8374, 0.6677, 0.0015], ["Ga", 0.8389, 0.1711, 0.9992], ["N", 0.1719, 0.6697, 0.0136], ["N", 0.3386, 0.0042, 0.0146], ["N", 0.1681, 0.1666, 0.0138], ["N", 0.3384, 0.5054, 0.0132], ["N", 0.5046, 0.8364, 0.014], ["N", 0.5029, 0.3338, 0.0139], ["N", 0.6687, 0.667, 0.0145], ["N", 0.8385, 0.0039, 0.0137], ["N", 0.6729, 0.1716, 0.0143], ["N", 0.839, 0.5034, 0.0149], ["N", 0.006, 0.8343, 0.0137], ["N", 0.0065, 0.3365, 0.0138], ["Ga", 0.1671, 0.6668, 0.056], ["Ga", 0.3338, 0.0008, 0.0566], ["Ga", 0.1667, 0.1667, 0.0561], ["Ga", 0.3339, 0.501, 0.056], ["Ga", 0.5004, 0.8333, 0.0564], ["Ga", 0.5002, 0.333, 0.0562], ["Ga", 0.6666, 0.6663, 0.0566], ["Ga", 0.8345, 0.0012, 0.0561], ["Ga", 0.668, 0.1677, 0.0565], ["Ga", 0.8343, 0.5004, 0.0567], ["Ga", 0.0012, 0.8336, 0.0563], ["Ga", 0.001, 0.3338, 0.056], ["N", 0.0, 0.5, 0.0703], ["N", 0.1667, 0.8333, 0.0703], ["N", 0.0, 0.0, 0.0703], ["N", 0.1667, 0.3333, 0.0703], ["N", 0.3333, 0.6667, 0.0703], ["N", 0.3333, 0.1667, 0.0703], ["N", 0.5, 0.5, 0.0703], ["N", 0.6667, 0.8333, 0.0703], ["N", 0.5, 0.0, 0.0703], ["N", 0.6667, 0.3333, 0.0703], ["N", 0.8333, 0.6667, 0.0703], ["N", 0.8333, 0.1667, 0.0703], ["Ga", 0.0, 0.5, 0.1128], ["Ga", 0.1667, 0.8333, 0.1128], ["Ga", 0.0, 0.0, 0.1128], ["Ga", 0.1667, 0.3333, 0.1128], ["Ga", 0.3333, 0.6667, 0.1128], ["Ga", 0.3333, 0.1667, 0.1128], ["Ga", 0.5, 0.5, 0.1128], ["Ga", 0.6667, 0.8333, 0.1128], ["Ga", 0.5, 0.0, 0.1128], ["Ga", 0.6667, 0.3333, 0.1128], ["Ga", 0.8333, 0.6667, 0.1128], ["Ga", 0.8333, 0.1667, 0.1128], ["N", 0.1667, 0.6667, 0.1267], ["N", 0.3333, 1.0, 0.1267], ["N", 0.1667, 0.1667, 0.1267], ["N", 0.3333, 0.5, 0.1267], ["N", 0.5, 0.8333, 0.1267], ["N", 0.5, 0.3333, 0.1267], ["N", 0.6667, 0.6667, 0.1267], ["N", 0.8333, 1.0, 0.1267], ["N", 0.6667, 0.1667, 0.1267], ["N", 0.8333, 0.5, 0.1267], ["N", 0.0, 0.8333, 0.1267], ["N", 1.0, 0.3333, 0.1267], ["Ga", 0.1667, 0.6667, 0.1692], ["Ga", 0.3333, 1.0, 0.1692], ["Ga", 0.1667, 0.1667, 0.1692], ["Ga", 0.3333, 0.5, 0.1692], ["Ga", 0.5, 0.8333, 0.1692], ["Ga", 0.5, 0.3333, 0.1692], ["Ga", 0.6667, 0.6667, 0.1692], ["Ga", 0.8333, 1.0, 0.1692], ["Ga", 0.6667, 0.1667, 0.1692], ["Ga", 0.8333, 0.5, 0.1692], ["Ga", 0.0, 0.8333, 0.1692], ["Ga", 1.0, 0.3333, 0.1692], ["N", 0.0, 0.5, 0.1831], ["N", 0.1667, 0.8333, 0.1831], ["N", 0.0, 0.0, 0.1831], ["N", 0.1667, 0.3333, 0.1831], ["N", 0.3333, 0.6667, 0.1831], ["N", 0.3333, 0.1667, 0.1831], ["N", 0.5, 0.5, 0.1831], ["N", 0.6667, 0.8333, 0.1831], ["N", 0.5, 0.0, 0.1831], ["N", 0.6667, 0.3333, 0.1831], ["N", 0.8333, 0.6667, 0.1831], ["N", 0.8333, 0.1667, 0.1831], ["Ga", 0.0, 0.5, 0.2255], ["Ga", 0.1667, 0.8333, 0.2255], ["Ga", 0.0, 0.0, 0.2255], ["Ga", 0.1667, 0.3333, 0.2255], ["Ga", 0.3333, 0.6667, 0.2255], ["Ga", 0.3333, 0.1667, 0.2255], ["Ga", 0.5, 0.5, 0.2255], ["Ga", 0.6667, 0.8333, 0.2255], ["Ga", 0.5, 0.0, 0.2255], ["Ga", 0.6667, 0.3333, 0.2255], ["Ga", 0.8333, 0.6667, 0.2255], ["Ga", 0.8333, 0.1667, 0.2255], ["N", 0.1667, 0.6667, 0.2394], ["N", 0.3333, 1.0, 0.2394], ["N", 0.1667, 0.1667, 0.2394], ["N", 0.3333, 0.5, 0.2394], ["N", 0.5, 0.8333, 0.2394], ["N", 0.5, 0.3333, 0.2394], ["N", 0.6667, 0.6667, 0.2394], ["N", 0.8333, 1.0, 0.2394], ["N", 0.6667, 0.1667, 0.2394], ["N", 0.8333, 0.5, 0.2394], ["N", 0.0, 0.8333, 0.2394], ["N", 1.0, 0.3333, 0.2394], ["H", 0.3333, 1.0, 0.2616], ["H", 0.1667, 0.1667, 0.2616], ["H", 0.3333, 0.5, 0.2616], ["H", 0.5, 0.8333, 0.2616], ["H", 0.6667, 0.6667, 0.2616], ["H", 0.6667, 0.1667, 0.2616], ["H", 0.8333, 0.5, 0.2616], ["H", 0.0, 0.8333, 0.2616], ["H", 1.0, 0.3333, 0.2616], ["O", 0.517, 0.8825, 0.9084], ["O", 0.3272, 0.0487, 0.8258], ["Ta", 0.4655, 0.4852, 0.8195], ["Ta", 0.8234, 0.2982, 0.6756], ["O", 0.2888, 0.924, 0.9083], ["Ta", 0.0735, 0.6227, 0.829], ["O", 0.4948, 0.6728, 0.8303], ["O", 0.3125, 0.0266, 0.7089], ["O", 0.5567, 0.5951, 0.7434], ["O", 0.2606, 0.7011, 0.8109], ["O", 0.6631, 0.1775, 0.6942], ["Zr", 0.74, 0.7754, 0.7377], ["O", 0.9991, 0.5004, 0.9605], ["O", 0.9994, 0.489, 0.6488], ["O", 0.6159, 0.8791, 0.7423], ["O", 0.5069, 0.476, 0.9596], ["O", 0.8375, 0.4783, 0.6976], ["O", 0.711, 0.1849, 0.9024], ["O", 0.6217, 0.276, 0.8002], ["Ta", 0.63, 0.3155, 0.8819], ["O", 0.38, 0.2817, 0.8084], ["O", 0.7771, 0.45, 0.9091], ["O", 0.2064, 0.0079, 0.7694], ["O", 0.3108, 0.3925, 0.8478], ["O", 0.0538, 0.1407, 0.7416], ["Ta", 0.8153, 0.8417, 0.6698], ["O", 0.0404, 0.0992, 0.8122], ["Ta", 0.7384, 0.4332, 0.8219], ["Ta", 0.3161, 0.9709, 0.8628], ["Zr", 0.8768, 0.3482, 0.9353], ["O", 0.221, 0.1704, 0.9118], ["O", 0.2109, 0.3417, 0.9609], ["O", 0.3179, 0.1639, 0.9597], ["Ta", 0.3723, 0.4419, 0.7449], ["O", 0.6722, 0.8356, 0.6484], ["O", 0.8611, 0.8579, 0.7779], ["O", 0.74, 0.0088, 0.8539], ["O", 0.3832, 0.4997, 0.7861], ["Ta", 0.6309, 0.0222, 0.7646], ["Ta", 0.8232, 0.8334, 0.9359], ["O", 0.5436, 0.1203, 0.7509], ["O", 0.5944, 0.4214, 0.8545], ["O", 0.46, 0.959, 0.7915], ["Zr", 0.4639, 0.1283, 0.6798], ["O", 0.7479, 0.3154, 0.8525], ["Ta", 0.6742, 0.5029, 0.937], ["Ta", 0.9623, 0.5767, 0.7321], ["O", 0.3513, 0.4597, 0.7037], ["O", 0.1428, 0.8013, 0.6481], ["Ta", 0.9958, 0.271, 0.7412], ["O", 0.3093, 0.6615, 0.6494], ["Ta", 0.1516, 0.3876, 0.8775], ["O", 0.2073, 0.3471, 0.6471], ["O", 0.1533, 0.0012, 0.8648], ["O", 0.84, 0.192, 0.9602], ["Zr", 0.677, 0.4984, 0.6754], ["Ta", 0.1861, 0.073, 0.7277], ["Ta", 0.3301, 0.3331, 0.9336], ["O", 0.1994, 0.1808, 0.6944], ["Zr", 0.8402, 0.9548, 0.8172], ["O", 0.2168, 0.8662, 0.9602], ["Ta", 0.4528, 0.8141, 0.8187], ["O", 0.6967, 0.8355, 0.9619], ["O", 0.817, 0.9734, 0.9112], ["O", 0.9384, 0.4214, 0.7497], ["O", 0.8356, 0.1881, 0.6472], ["O", 0.1201, 0.641, 0.704], ["O", 0.3007, 0.4438, 0.9055], ["O", 0.1595, 0.7729, 0.8601], ["O", 0.737, 0.6754, 0.6986], ["O", 0.1138, 0.4993, 0.8506], ["O", 0.0287, 0.8946, 0.7283], ["Ta", 0.151, 0.654, 0.6643], ["O", 0.4638, 0.1412, 0.8784], ["O", 0.6491, 0.9166, 0.8001], ["O", 0.9866, 0.8423, 0.9108], ["O", 0.815, 0.9251, 0.705], ["O", 0.8118, 0.6715, 0.6481], ["O", 0.5166, 0.3645, 0.9132], ["O", 0.4731, 0.0109, 0.6494], ["O", 0.443, 0.8993, 0.8523], ["O", 0.5083, 0.4838, 0.6493], ["O", 0.9218, 0.4933, 0.8053], ["O", 0.6534, 0.5388, 0.8072], ["O", 0.1052, 0.7172, 0.757], ["O", 0.5063, 0.3326, 0.6925], ["Ta", 0.6935, 0.0135, 0.8918], ["Zr", 0.4242, 0.1378, 0.7842], ["O", 0.8501, 0.8345, 0.8461], ["O", 0.9564, 0.2902, 0.7023], ["O", 0.0182, 0.3668, 0.9046], ["O", 0.8273, 0.1523, 0.7647], ["O", 0.9737, 0.9693, 0.6491], ["Zr", 0.9777, 0.7953, 0.8675], ["Ta", 0.0285, 0.8252, 0.7713], ["Ta", 0.3841, 0.8666, 0.9385], ["O", 0.356, 0.1883, 0.6494], ["O", 0.9029, 0.5986, 0.8518], ["O", 0.8143, 0.6657, 0.9612], ["O", 0.1818, 0.4131, 0.749], ["O", 0.6996, 0.3501, 0.6492], ["O", 0.8553, 0.6521, 0.7498], ["Ta", 0.3321, 0.3372, 0.6724], ["O", 0.0459, 0.7825, 0.81], ["O", 0.7002, 0.3722, 0.9612], ["O", 0.3559, 0.263, 0.7488], ["Zr", 0.1715, 0.9936, 0.9329], ["O", 0.507, 0.0085, 0.9615], ["Zr", 0.2056, 0.174, 0.8365], ["O", 0.7085, 0.6673, 0.9139], ["O", 0.9983, 0.9626, 0.9595], ["O", 0.0745, 0.2073, 0.8654], ["O", 0.3485, 0.7083, 0.959]]}, "structure_after_r2scan": {"lattice_angstrom": [[9.567, 5.524, 0.0], [-9.567, 5.524, 0.0], [0.0, 0.0, 46.061]], "sites_fractional": [["Ga", 0.9965, 0.4951, 0.6072], ["Ga", 0.1637, 0.8328, 0.6081], ["Ga", 0.9981, 0.9983, 0.6098], ["Ga", 0.1685, 0.3339, 0.6082], ["Ga", 0.3339, 0.666, 0.6092], ["Ga", 0.3337, 0.1663, 0.6098], ["Ga", 0.501, 0.4999, 0.6092], ["Ga", 0.6645, 0.8334, 0.6083], ["Ga", 0.496, 0.0001, 0.6109], ["Ga", 0.6675, 0.3321, 0.609], ["Ga", 0.8318, 0.6679, 0.6085], ["Ga", 0.8317, 0.1654, 0.6081], ["N", 0.1651, 0.6644, 0.5951], ["N", 0.3297, 0.9989, 0.5953], ["N", 0.1654, 0.1642, 0.5958], ["N", 0.336, 0.502, 0.595], ["N", 0.4978, 0.8346, 0.596], ["N", 0.5013, 0.3328, 0.5953], ["N", 0.6646, 0.6666, 0.5946], ["N", 0.8327, 0.0001, 0.5951], ["N", 0.6639, 0.1648, 0.5952], ["N", 0.8329, 0.5006, 0.5951], ["N", 0.9983, 0.8329, 0.5948], ["N", 0.001, 0.3317, 0.5947], ["Ga", 0.1668, 0.6666, 0.5527], ["Ga", 0.3332, 0.0003, 0.5531], ["Ga", 0.1665, 0.1658, 0.5532], ["Ga", 0.3343, 0.5007, 0.5528], ["Ga", 0.4996, 0.834, 0.5533], ["Ga", 0.5002, 0.3332, 0.553], ["Ga", 0.666, 0.6664, 0.5527], ["Ga", 0.8336, 0.0001, 0.5528], ["Ga", 0.6657, 0.1661, 0.553], ["Ga", 0.8329, 0.5002, 0.5526], ["Ga", 0.9998, 0.8335, 0.5527], ["Ga", 0.0004, 0.3329, 0.5524], ["N", 0.0, 0.5, 0.5389], ["N", 0.1667, 0.8333, 0.5389], ["N", 0.0, 0.0, 0.5389], ["N", 0.1667, 0.3333, 0.5389], ["N", 0.3333, 0.6667, 0.5389], ["N", 0.3333, 0.1667, 0.5389], ["N", 0.5, 0.5, 0.5389], ["N", 0.6667, 0.8333, 0.5389], ["N", 0.5, 0.0, 0.5389], ["N", 0.6667, 0.3333, 0.5389], ["N", 0.8333, 0.6667, 0.5389], ["N", 0.8333, 0.1667, 0.5389], ["Ga", 0.0, 0.5, 0.4964], ["Ga", 0.1667, 0.8333, 0.4964], ["Ga", 0.0, 0.0, 0.4964], ["Ga", 0.1667, 0.3333, 0.4964], ["Ga", 0.3333, 0.6667, 0.4964], ["Ga", 0.3333, 0.1667, 0.4964], ["Ga", 0.5, 0.5, 0.4964], ["Ga", 0.6667, 0.8333, 0.4964], ["Ga", 0.5, 0.0, 0.4964], ["Ga", 0.6667, 0.3333, 0.4964], ["Ga", 0.8333, 0.6667, 0.4964], ["Ga", 0.8333, 0.1667, 0.4964], ["N", 0.1667, 0.6667, 0.4825], ["N", 0.3333, 1.0, 0.4825], ["N", 0.1667, 0.1667, 0.4825], ["N", 0.3333, 0.5, 0.4825], ["N", 0.5, 0.8333, 0.4825], ["N", 0.5, 0.3333, 0.4825], ["N", 0.6667, 0.6667, 0.4825], ["N", 0.8333, 1.0, 0.4825], ["N", 0.6667, 0.1667, 0.4825], ["N", 0.8333, 0.5, 0.4825], ["N", 0.0, 0.8333, 0.4825], ["N", 1.0, 0.3333, 0.4825], ["Ga", 0.1667, 0.6667, 0.44], ["Ga", 0.3333, 1.0, 0.44], ["Ga", 0.1667, 0.1667, 0.44], ["Ga", 0.3333, 0.5, 0.44], ["Ga", 0.5, 0.8333, 0.44], ["Ga", 0.5, 0.3333, 0.44], ["Ga", 0.6667, 0.6667, 0.44], ["Ga", 0.8333, 1.0, 0.44], ["Ga", 0.6667, 0.1667, 0.44], ["Ga", 0.8333, 0.5, 0.44], ["Ga", 0.0, 0.8333, 0.44], ["Ga", 1.0, 0.3333, 0.44], ["N", 0.0, 0.5, 0.4261], ["N", 0.1667, 0.8333, 0.4261], ["N", 0.0, 0.0, 0.4261], ["N", 0.1667, 0.3333, 0.4261], ["N", 0.3333, 0.6667, 0.4261], ["N", 0.3333, 0.1667, 0.4261], ["N", 0.5, 0.5, 0.4261], ["N", 0.6667, 0.8333, 0.4261], ["N", 0.5, 0.0, 0.4261], ["N", 0.6667, 0.3333, 0.4261], ["N", 0.8333, 0.6667, 0.4261], ["N", 0.8333, 0.1667, 0.4261], ["Ga", 0.0, 0.5, 0.3836], ["Ga", 0.1667, 0.8333, 0.3836], ["Ga", 0.0, 0.0, 0.3836], ["Ga", 0.1667, 0.3333, 0.3836], ["Ga", 0.3333, 0.6667, 0.3836], ["Ga", 0.3333, 0.1667, 0.3836], ["Ga", 0.5, 0.5, 0.3836], ["Ga", 0.6667, 0.8333, 0.3836], ["Ga", 0.5, 0.0, 0.3836], ["Ga", 0.6667, 0.3333, 0.3836], ["Ga", 0.8333, 0.6667, 0.3836], ["Ga", 0.8333, 0.1667, 0.3836], ["N", 0.1667, 0.6667, 0.3697], ["N", 0.3333, 1.0, 0.3697], ["N", 0.1667, 0.1667, 0.3697], ["N", 0.3333, 0.5, 0.3697], ["N", 0.5, 0.8333, 0.3697], ["N", 0.5, 0.3333, 0.3697], ["N", 0.6667, 0.6667, 0.3697], ["N", 0.8333, 1.0, 0.3697], ["N", 0.6667, 0.1667, 0.3697], ["N", 0.8333, 0.5, 0.3697], ["N", 0.0, 0.8333, 0.3697], ["N", 1.0, 0.3333, 0.3697], ["H", 0.3333, 1.0, 0.3476], ["H", 0.1667, 0.1667, 0.3476], ["H", 0.3333, 0.5, 0.3476], ["H", 0.5, 0.8333, 0.3476], ["H", 0.6667, 0.6667, 0.3476], ["H", 0.6667, 0.1667, 0.3476], ["H", 0.8333, 0.5, 0.3476], ["H", 0.0, 0.8333, 0.3476], ["H", 1.0, 0.3333, 0.3476], ["Ga", 0.0017, 0.5012, 0.9995], ["Ga", 0.1716, 0.8346, 0.0003], ["Ga", 0.9993, 0.9977, 1.0], ["Ga", 0.1681, 0.3334, 0.9999], ["Ga", 0.3347, 0.6693, 0.9993], ["Ga", 0.3325, 0.1655, 0.9995], ["Ga", 0.4997, 0.4986, 0.0005], ["Ga", 0.6676, 0.8335, 0.0015], ["Ga", 0.5036, 0.004, 0.0017], ["Ga", 0.6699, 0.3358, 0.0009], ["Ga", 0.8338, 0.6654, 0.0014], ["Ga", 0.8361, 0.1693, 0.9991], ["N", 0.1687, 0.6676, 0.0137], ["N", 0.3357, 0.0024, 0.0145], ["N", 0.165, 0.1645, 0.0138], ["N", 0.3356, 0.5034, 0.0132], ["N", 0.5015, 0.8348, 0.014], ["N", 0.4996, 0.3317, 0.0138], ["N", 0.6656, 0.6649, 0.0145], ["N", 0.8356, 0.002, 0.0137], ["N", 0.6697, 0.1694, 0.0142], ["N", 0.8361, 0.5016, 0.0148], ["N", 0.0026, 0.8323, 0.0137], ["N", 0.0036, 0.335, 0.0138], ["Ga", 0.1667, 0.6665, 0.056], ["Ga", 0.3335, 0.0007, 0.0565], ["Ga", 0.1664, 0.1664, 0.0561], ["Ga", 0.3336, 0.5008, 0.056], ["Ga", 0.4998, 0.8332, 0.0564], ["Ga", 0.4998, 0.3327, 0.0562], ["Ga", 0.6663, 0.6661, 0.0566], ["Ga", 0.8342, 0.0011, 0.0562], ["Ga", 0.6675, 0.1673, 0.0564], ["Ga", 0.8341, 0.5003, 0.0566], ["Ga", 0.0006, 0.8333, 0.0563], ["Ga", 0.0006, 0.3336, 0.0559], ["N", 0.0, 0.5, 0.0703], ["N", 0.1667, 0.8333, 0.0703], ["N", 0.0, 0.0, 0.0703], ["N", 0.1667, 0.3333, 0.0703], ["N", 0.3333, 0.6667, 0.0703], ["N", 0.3333, 0.1667, 0.0703], ["N", 0.5, 0.5, 0.0703], ["N", 0.6667, 0.8333, 0.0703], ["N", 0.5, 0.0, 0.0703], ["N", 0.6667, 0.3333, 0.0703], ["N", 0.8333, 0.6667, 0.0703], ["N", 0.8333, 0.1667, 0.0703], ["Ga", 0.0, 0.5, 0.1128], ["Ga", 0.1667, 0.8333, 0.1128], ["Ga", 0.0, 0.0, 0.1128], ["Ga", 0.1667, 0.3333, 0.1128], ["Ga", 0.3333, 0.6667, 0.1128], ["Ga", 0.3333, 0.1667, 0.1128], ["Ga", 0.5, 0.5, 0.1128], ["Ga", 0.6667, 0.8333, 0.1128], ["Ga", 0.5, 0.0, 0.1128], ["Ga", 0.6667, 0.3333, 0.1128], ["Ga", 0.8333, 0.6667, 0.1128], ["Ga", 0.8333, 0.1667, 0.1128], ["N", 0.1667, 0.6667, 0.1267], ["N", 0.3333, 1.0, 0.1267], ["N", 0.1667, 0.1667, 0.1267], ["N", 0.3333, 0.5, 0.1267], ["N", 0.5, 0.8333, 0.1267], ["N", 0.5, 0.3333, 0.1267], ["N", 0.6667, 0.6667, 0.1267], ["N", 0.8333, 1.0, 0.1267], ["N", 0.6667, 0.1667, 0.1267], ["N", 0.8333, 0.5, 0.1267], ["N", 0.0, 0.8333, 0.1267], ["N", 1.0, 0.3333, 0.1267], ["Ga", 0.1667, 0.6667, 0.1692], ["Ga", 0.3333, 1.0, 0.1692], ["Ga", 0.1667, 0.1667, 0.1692], ["Ga", 0.3333, 0.5, 0.1692], ["Ga", 0.5, 0.8333, 0.1692], ["Ga", 0.5, 0.3333, 0.1692], ["Ga", 0.6667, 0.6667, 0.1692], ["Ga", 0.8333, 1.0, 0.1692], ["Ga", 0.6667, 0.1667, 0.1692], ["Ga", 0.8333, 0.5, 0.1692], ["Ga", 0.0, 0.8333, 0.1692], ["Ga", 1.0, 0.3333, 0.1692], ["N", 0.0, 0.5, 0.1831], ["N", 0.1667, 0.8333, 0.1831], ["N", 0.0, 0.0, 0.1831], ["N", 0.1667, 0.3333, 0.1831], ["N", 0.3333, 0.6667, 0.1831], ["N", 0.3333, 0.1667, 0.1831], ["N", 0.5, 0.5, 0.1831], ["N", 0.6667, 0.8333, 0.1831], ["N", 0.5, 0.0, 0.1831], ["N", 0.6667, 0.3333, 0.1831], ["N", 0.8333, 0.6667, 0.1831], ["N", 0.8333, 0.1667, 0.1831], ["Ga", 0.0, 0.5, 0.2255], ["Ga", 0.1667, 0.8333, 0.2255], ["Ga", 0.0, 0.0, 0.2255], ["Ga", 0.1667, 0.3333, 0.2255], ["Ga", 0.3333, 0.6667, 0.2255], ["Ga", 0.3333, 0.1667, 0.2255], ["Ga", 0.5, 0.5, 0.2255], ["Ga", 0.6667, 0.8333, 0.2255], ["Ga", 0.5, 0.0, 0.2255], ["Ga", 0.6667, 0.3333, 0.2255], ["Ga", 0.8333, 0.6667, 0.2255], ["Ga", 0.8333, 0.1667, 0.2255], ["N", 0.1667, 0.6667, 0.2394], ["N", 0.3333, 1.0, 0.2394], ["N", 0.1667, 0.1667, 0.2394], ["N", 0.3333, 0.5, 0.2394], ["N", 0.5, 0.8333, 0.2394], ["N", 0.5, 0.3333, 0.2394], ["N", 0.6667, 0.6667, 0.2394], ["N", 0.8333, 1.0, 0.2394], ["N", 0.6667, 0.1667, 0.2394], ["N", 0.8333, 0.5, 0.2394], ["N", 0.0, 0.8333, 0.2394], ["N", 1.0, 0.3333, 0.2394], ["H", 0.3333, 1.0, 0.2616], ["H", 0.1667, 0.1667, 0.2616], ["H", 0.3333, 0.5, 0.2616], ["H", 0.5, 0.8333, 0.2616], ["H", 0.6667, 0.6667, 0.2616], ["H", 0.6667, 0.1667, 0.2616], ["H", 0.8333, 0.5, 0.2616], ["H", 0.0, 0.8333, 0.2616], ["H", 1.0, 0.3333, 0.2616], ["O", 0.5045, 0.8753, 0.9082], ["O", 0.3158, 0.0433, 0.8266], ["Ta", 0.4548, 0.479, 0.8207], ["Ta", 0.8202, 0.2978, 0.6762], ["O", 0.2767, 0.9172, 0.9084], ["Ta", 0.0635, 0.6169, 0.8292], ["O", 0.4821, 0.6656, 0.8318], ["O", 0.308, 0.0281, 0.7091], ["O", 0.5502, 0.5968, 0.7438], ["O", 0.2496, 0.6954, 0.8109], ["O", 0.6589, 0.177, 0.6945], ["Zr", 0.7337, 0.7751, 0.7376], ["O", 0.9913, 0.4967, 0.9603], ["O", 0.9979, 0.4891, 0.6489], ["O", 0.609, 0.8799, 0.7418], ["O", 0.4979, 0.4705, 0.9598], ["O", 0.8343, 0.4766, 0.6975], ["O", 0.701, 0.1782, 0.9027], ["O", 0.6119, 0.274, 0.8004], ["Ta", 0.6185, 0.3082, 0.8823], ["O", 0.3682, 0.2757, 0.8092], ["O", 0.7664, 0.4448, 0.9092], ["O", 0.1995, 0.0066, 0.7695], ["O", 0.2959, 0.3846, 0.8481], ["O", 0.0501, 0.1425, 0.7422], ["Ta", 0.8117, 0.8397, 0.6698], ["O", 0.0288, 0.0908, 0.8124], ["Ta", 0.7288, 0.4293, 0.8224], ["Ta", 0.3037, 0.9631, 0.8634], ["Zr", 0.8676, 0.3432, 0.9355], ["O", 0.2091, 0.1628, 0.9119], ["O", 0.2019, 0.3363, 0.961], ["O", 0.31, 0.1581, 0.9596], ["Ta", 0.3647, 0.4429, 0.7452], ["O", 0.669, 0.8328, 0.6483], ["O", 0.8533, 0.8542, 0.7778], ["O", 0.7241, 0.9983, 0.8537], ["O", 0.3779, 0.4969, 0.7867], ["Ta", 0.6223, 0.0179, 0.7653], ["Ta", 0.8127, 0.8277, 0.9359], ["O", 0.5331, 0.1144, 0.7517], ["O", 0.5795, 0.4124, 0.8552], ["O", 0.4534, 0.9573, 0.793], ["Zr", 0.4602, 0.1266, 0.68], ["O", 0.7351, 0.3082, 0.8525], ["Ta", 0.6648, 0.4976, 0.9373], ["Ta", 0.9596, 0.5768, 0.7322], ["O", 0.3472, 0.4597, 0.7037], ["O", 0.1405, 0.7985, 0.6482], ["Ta", 0.9885, 0.2694, 0.7423], ["O", 0.3077, 0.6596, 0.6495], ["Ta", 0.1393, 0.3797, 0.8775], ["O", 0.2043, 0.3466, 0.6471], ["O", 0.1406, 0.993, 0.8653], ["O", 0.8351, 0.188, 0.9602], ["Zr", 0.6733, 0.4975, 0.6756], ["Ta", 0.1816, 0.0743, 0.7278], ["Ta", 0.3201, 0.3261, 0.9336], ["O", 0.1927, 0.1796, 0.6943], ["Zr", 0.8276, 0.9475, 0.8174], ["O", 0.2069, 0.8601, 0.9603], ["Ta", 0.4413, 0.8063, 0.8191], ["O", 0.6874, 0.8298, 0.9621], ["O", 0.8036, 0.9642, 0.9109], ["O", 0.9331, 0.4214, 0.7503], ["O", 0.8334, 0.1902, 0.6473], ["O", 0.1167, 0.6397, 0.7043], ["O", 0.2891, 0.4348, 0.9055], ["O", 0.1457, 0.7649, 0.8605], ["O", 0.7325, 0.6739, 0.6988], ["O", 0.1023, 0.4929, 0.8507], ["O", 0.0239, 0.8959, 0.7283], ["Ta", 0.15, 0.6526, 0.6647], ["O", 0.4539, 0.1328, 0.8786], ["O", 0.6364, 0.9043, 0.7997], ["O", 0.9758, 0.836, 0.9111], ["O", 0.8088, 0.923, 0.7048], ["O", 0.8089, 0.6692, 0.6482], ["O", 0.5057, 0.3567, 0.9137], ["O", 0.471, 0.0109, 0.6494], ["O", 0.4278, 0.8889, 0.8528], ["O", 0.5049, 0.4826, 0.6494], ["O", 0.9113, 0.4884, 0.8056], ["O", 0.6438, 0.5359, 0.8085], ["O", 0.1008, 0.7176, 0.7571], ["O", 0.5022, 0.3314, 0.6925], ["Ta", 0.6802, 0.0057, 0.8918], ["Zr", 0.4147, 0.1321, 0.7854], ["O", 0.8372, 0.8255, 0.8458], ["O", 0.9498, 0.286, 0.7032], ["O", 0.0081, 0.363, 0.9048], ["O", 0.8193, 0.1491, 0.766], ["O", 0.9701, 0.9666, 0.6491], ["Zr", 0.9646, 0.7882, 0.8678], ["Ta", 0.0222, 0.824, 0.7715], ["Ta", 0.3731, 0.8596, 0.9387], ["O", 0.3514, 0.1865, 0.6496], ["O", 0.8904, 0.5921, 0.8519], ["O", 0.8061, 0.6599, 0.9612], ["O", 0.1752, 0.4148, 0.7493], ["O", 0.6966, 0.3497, 0.6494], ["O", 0.8516, 0.6523, 0.7494], ["Ta", 0.3277, 0.3367, 0.6727], ["O", 0.0363, 0.7773, 0.81], ["O", 0.6924, 0.3666, 0.9612], ["O", 0.3479, 0.2649, 0.7489], ["Zr", 0.1604, 0.9869, 0.9331], ["O", 0.4976, 0.003, 0.9612], ["Zr", 0.1924, 0.1666, 0.8371], ["O", 0.6972, 0.6608, 0.9141], ["O", 0.988, 0.9575, 0.9595], ["O", 0.059, 0.1988, 0.8657], ["O", 0.3405, 0.7028, 0.9593]]}, "definitions": "The barrier for holes is the channel's valence edge less the insulator's, and that for electrons is the insulator's conduction edge less the channel's. By our own rule, the glass's valence edge passes over one filled level for every 20 anions, which in oxides usually puts it 0.2 to 0.7 eV under the highest, and with nitrogen can put it further. Its conduction edge passes over up to as many empty levels that are spread over fewer than ten atoms.", "run_times": ["r²SCAN and HSE06 on the channel's crystal (4 atoms): 11 s on 16 vCPUs (Intel Xeon).", "melt, quench and vibrations of the glass with PET-MAD, 6 runs (97 atoms): 1,960 to 2,048 s each on 4 vCPUs (AMD EPYC).", "r²SCAN relaxation of the glass in the DFT code, 6 runs (97 atoms): 258 to 1,275 s each on 16 vCPUs (AMD EPYC, Intel Xeon).", "levels of the glass in the DFT code, once with HSE06 and twice with dielectric-dependent PBE0, 6 runs (97 atoms): 197 to 772 s each on 16 vCPUs (AMD EPYC, Intel Xeon).", "melt and quench of the insulator on the channel with PET-MAD, 10 runs (281 atoms): 1,054 to 2,757 s each on 16 vCPUs (AMD EPYC, Intel Xeon).", "r²SCAN relaxation of the stack in the DFT code, 10 runs (371 atoms): 693 to 1,557 s each on 16 vCPUs (Intel Xeon)."]}